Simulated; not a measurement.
{"formula": "La2CoSe", "space_group": "Cmcm", "property": "plasma frequency and Fermi velocity", "method": {"name": "r²SCAN+rVV10", "program": "The DFT code and BoltzTraP2 26.3.1", "known_error": "In our tests on 28 metals, its plasma frequencies missed the measured ones by 13% in the median and were mostly too high, most of all in the magnets Fe and FeSn, at 1.7 and 2.6 times the measured."}, "notes": ["BoltzTraP2 interpolated the bands from 15730 irreducible k-points. The sums over the Fermi surface are at 300 K, without spin–orbit coupling. The plasma frequency is Drude's, unscreened. All electrons are taken to have one mean free path λ, which isn't calculated. Correlations that make electrons heavier are left out.", "These are the figures of the magnetic order that is given, and can change much with that order.", "The remaining notes are on the crystal's structure and ground state.", "r²SCAN+rVV10 can give a metal moments that are too large, or that the real one lacks, and can choose the wrong order."], "caution": "The crystal's structure or ground state is in some doubt; see the notes after the results.", "values": {"plasma_frequency_eV": 2.02, "rms_fermi_velocity_1e5_m_per_s": 3.38, "resistivity_times_mean_free_path_1e-16_ohm_m2": 46.9, "lowest_plasma_frequency_eV": 0.47, "highest_plasma_frequency_eV": 2.6, "resistivity_times_mean_free_path_along_best_axis_1e-16_ohm_m2": 29.6, "resistivity_times_mean_free_path_along_worst_axis_1e-16_ohm_m2": 493}, "structure": {"cell": {"a": 4.255, "b": 24.508, "c": 4.186}, "sites": [["La", "4c", 0, 0.0638, 0.25], ["La", "4c", 0, 0.313, 0.25], ["Co", "4c", 0, 0.48, 0.25], ["Se", "4c", 0, 0.1897, 0.25]], "relaxed_in": "r²SCAN+rVV10", "starting_structure": "a calculated one from the Alexandria database"}, "ground_state": {"method": "r²SCAN+rVV10", "program": "dft", "energy_above_hull_meV_per_atom": 98, "magnetic_order": "antiferromagnetic"}, "notes_on_the_results": {"notes": ["The plasma frequency is 2.60 eV along c, 2.30 along a and 0.47 along b, with a root mean square of 2.02. On their own k-mesh, these sums have 0.37 states per eV and atom at the Fermi level.", "The resistivity times λ is 29.6 × 10⁻¹⁶ Ω m² along c, 35.4 along a and 493 along b, with a harmonic mean of 46.9.", "The remaining notes are on the crystal's structure and ground state.", "In its magnetic order, a distortion shifts atoms by up to 0.01 Å, which is averaged out in the structure that is given."]}, "run_times": {"this_property": ["r²SCAN+rVV10 single point with band energies, 63 runs (16 atoms, 210 k-points, spin-polarised): from 67 s (bands at 55 k-points) to 3.9 min (bands at 485 k-points) on 16 vCPUs, summing to 2.4 h.", "BoltzTraP2, band interpolation and Boltzmann transport, 5 runs (16 atoms, 20 bands): from 3 s (131 irreducible k-points) to 37 s (2,665 irreducible k-points) on 4 vCPUs, summing to 56 s.", "BoltzTraP2, band interpolation and Boltzmann transport, 2 runs (16 atoms, 20 bands): 2.3 min (7,426 irreducible k-points) and 9.7 min (15,730 irreducible k-points) on 32 vCPUs (AMD EPYC).", "Together these used 45 vCPU-hours."]}}